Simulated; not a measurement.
{"formula": "Cs2GeP4O13", "space_group": "P-1", "property": "dielectric response", "method": {"name": "r²SCAN perturbation theory, at 0 K", "program": "dft", "known_error": "In our tests against measurements, in r²SCAN, electronic permittivities of main-group and closed-shell compounds were typically 4% too high (65 crystals), and static ones under 20 were 4% off (85, mostly measured at room temperature)."}, "notes": ["The indices and the reflectance, at normal incidence, hold well below the gap and above the vibrations, and the polarisability is by Clausius and Mossotti's relation. A single permittivity is a mean over directions, and the single index and the reflectance follow from the mean electronic permittivity. The principal indices are listed lowest first, and the birefringence is their spread.", "Tensors have x along a and y in the plane of a and b, and a Born tensor is that of the atom at its site's listed position, with a row for each direction of the field. An element's sites are numbered in the structure's order.", "The listed frequencies are harmonic, at Γ and transverse, with each degenerate set given once. Stability away from Γ wasn't calculated.", "The remaining notes are on the crystal's structure and ground state.", "The gap in r²SCAN is typically 20 to 30% too narrow, by our tests."], "structure": {"cell": {"a": 4.984, "b": 7.875, "c": 16.021, "alpha": 84.84, "beta": 84.57, "gamma": 80.96}, "sites": [["Cs", "2i", 0.1699, 0.2461, 0.4877], ["Cs", "2i", 0.2268, 0.2026, 0.9699], ["Ge", "2i", 0.0528, 0.431, 0.2415], ["P", "2i", 0.1644, 0.9136, 0.6955], ["P", "2i", 0.1854, 0.811, 0.2142], ["P", "2i", 0.3866, 0.7246, 0.847], ["P", "2i", 0.4884, 0.5823, 0.3349], ["O", "2i", 0.0118, 0.1037, 0.7111], ["O", "2i", 0.0524, 0.2051, 0.29], ["O", "2i", 0.0568, 0.6574, 0.1936], ["O", "2i", 0.2034, 0.4841, 0.6714], ["O", "2i", 0.2248, 0.5831, 0.8271], ["O", "2i", 0.2383, 0.9324, 0.1419], ["O", "2i", 0.2941, 0.8029, 0.9272], ["O", "2i", 0.3101, 0.9221, 0.6114], ["O", "2i", 0.3082, 0.3495, 0.1558], ["O", "2i", 0.3326, 0.4426, 0.3099], ["O", "2i", 0.3586, 0.8715, 0.7695], ["O", "2i", 0.3886, 0.6485, 0.4173], ["O", "2i", 0.4525, 0.7368, 0.2599]], "relaxed_in": "r²SCAN", "starting_structure": "a calculated one from the Materials Project"}, "values": {"static_permittivity": 6.12, "electronic_permittivity": 2.49, "ionic_permittivity": 3.62, "refractive_index": 1.58, "principal_refractive_indices": [1.567, 1.578, 1.593], "birefringence": 0.026, "reflectance_below_the_gap": 0.05, "electronic_polarisability_Å3_per_formula_unit": 24.5, "static_permittivity_tensor": [[5.79, 0, 0.05], [0, 7.32, 0], [0.05, 0, 5.24]], "electronic_permittivity_tensor": [[2.51, -0.02, -0.01], [-0.02, 2.49, 0.03], [-0.01, 0.03, 2.48]], "born_charges_e": [{"site": "Cs1", "mean": 1.37, "tensor": [[1.36, -0.02, 0], [-0.02, 1.16, -0.02], [-0.03, 0, 1.59]]}, {"site": "Cs2", "mean": 1.39, "tensor": [[1.39, -0.02, 0.01], [-0.02, 1.13, -0.03], [0.01, 0.05, 1.64]]}, {"site": "Ge", "mean": 4.12, "tensor": [[4.77, 0.14, -0.55], [0.39, 4.37, 0.32], [0.09, 0.02, 3.2]]}, {"site": "P1", "mean": 3.52, "tensor": [[3.17, -0.24, 0.06], [0, 4.08, -0.28], [-0.05, 0.21, 3.32]]}, {"site": "P2", "mean": 3.41, "tensor": [[3.22, 0, -0.02], [-0.46, 4.01, 0.5], [0.2, -0.35, 3.0]]}, {"site": "P3", "mean": 3.49, "tensor": [[3.74, -0.04, 0.52], [-0.17, 3.32, 0.13], [-0.11, 0.37, 3.4]]}, {"site": "P4", "mean": 3.41, "tensor": [[3.72, -0.09, 0.55], [-0.22, 3.26, -0.13], [-0.16, 0.25, 3.24]]}, {"site": "O1", "mean": -1.75, "tensor": [[-1.21, 0.72, 0.57], [0.9, -2.66, -0.94], [0.42, -0.52, -1.37]]}, {"site": "O2", "mean": -1.61, "tensor": [[-1.63, -0.56, 0.19], [-0.81, -2.1, 0.37], [0.12, 0.25, -1.11]]}, {"site": "O3", "mean": -1.67, "tensor": [[-1.42, -0.52, -0.08], [-0.61, -2.52, 0.05], [-0.14, 0.2, -1.08]]}, {"site": "O4", "mean": -1.7, "tensor": [[-2.53, 0.57, 0.4], [0.55, -1.33, -0.27], [0.4, -0.28, -1.25]]}, {"site": "O5", "mean": -1.66, "tensor": [[-2.08, -0.72, -0.47], [-0.63, -1.63, -0.32], [-0.45, -0.31, -1.27]]}, {"site": "O6", "mean": -1.32, "tensor": [[-1.12, -0.09, 0.19], [-0.02, -1.33, 0.21], [0.17, 0.31, -1.51]]}, {"site": "O7", "mean": -1.5, "tensor": [[-1.35, 0.07, 0.03], [0.11, -1.26, -0.44], [0.15, -0.52, -1.89]]}, {"site": "O8", "mean": -1.39, "tensor": [[-1.18, 0.06, 0.29], [0.05, -1.23, 0.07], [0.32, 0.03, -1.77]]}, {"site": "O9", "mean": -1.7, "tensor": [[-2.49, 0.58, 0.37], [0.61, -1.34, -0.37], [0.39, -0.33, -1.28]]}, {"site": "O10", "mean": -1.68, "tensor": [[-2.08, -0.67, -0.51], [-0.56, -1.61, -0.29], [-0.44, -0.29, -1.36]]}, {"site": "O11", "mean": -1.64, "tensor": [[-1.36, 0.3, -0.81], [0.28, -1.48, 0.85], [-0.55, 0.6, -2.08]]}, {"site": "O12", "mean": -1.41, "tensor": [[-1.31, 0.04, -0.01], [0.07, -1.14, -0.28], [0.17, -0.4, -1.79]]}, {"site": "O13", "mean": -1.65, "tensor": [[-1.59, 0.5, -0.7], [0.56, -1.71, 0.86], [-0.51, 0.7, -1.63]]}], "infrared_active_frequencies_cm-1": [32, 43, 52, 72, 84, 85, 89, 100, 132, 140, 175, 186, 189, 219, 229, 239, 246, 250, 283, 299, 304, 317, 324, 338, 344, 372, 386, 394, 403, 430, 438, 477, 503, 520, 550, 559, 565, 573, 606, 617, 620, 709, 743, 768, 908, 941, 983, 1018, 1023, 1032, 1046, 1059, 1122, 1231, 1251, 1283, 1302], "permittivity_that_each_adds": [0.23, 0.56, 0.08, 0.22, 0.06, 0.2, 0.24, 0.21, 0.11, 0.01, 0.02, 0.01, 0.06, 0.0, 0.01, 0.01, 0.0, 0.06, 0.01, 0.07, 0.27, 0.01, 0.09, 0.02, 0.16, 0.02, 0.03, 0.02, 0.01, 0.06, 0.0, 0.04, 0.1, 0.0, 0.03, 0.0, 0.03, 0.0, 0.04, 0.01, 0.02, 0.01, 0.03, 0.0, 0.13, 0.01, 0.0, 0.07, 0.01, 0.07, 0.04, 0.01, 0.0, 0.05, 0.0, 0.03, 0.01], "other_optical_frequencies_cm-1": [29, 41, 51, 55, 57, 63, 65, 69, 74, 92, 98, 131, 141, 175, 184, 189, 219, 230, 240, 246, 251, 283, 300, 304, 316, 324, 338, 344, 372, 386, 395, 403, 431, 438, 477, 503, 520, 550, 558, 570, 575, 607, 618, 631, 710, 749, 769, 911, 941, 983, 1020, 1024, 1031, 1054, 1064, 1123, 1242, 1247, 1299, 1322], "highest_polar_longitudinal_frequency_cm-1": 1327}, "ground_state": {"method": "r²SCAN", "program": "dft", "energy_above_hull_meV_per_atom": 0, "magnetic_order": "none"}, "notes_on_the_results": {"notes": ["Of the 3.62 that the ions add to the mean permittivity, 0.56 comes from the vibration at 43 cm⁻¹ (kinetic energy 64% Cs, 20% O and 10% P). The lowest vibration that adds 0.1 or more is at 32 cm⁻¹ (94% Cs), and adds 0.23. The polar vibrations' mean frequency, weighted by what each adds and taken over inverse squares, is 72 cm⁻¹.", "The lowest optical vibration's kinetic energy is 49% O, 29% P and 18% Ge, and the highest one's 56% O and 44% P.", "The structure's symmetry forbids piezoelectricity."]}, "run_times": {"this_property": ["r²SCAN DFPT Γ-point phonons, permittivity and Born charges with their ground state (40 atoms, 18 k-points, further k-points of its own for the field's response): 7.9 min on 16 vCPUs (Intel Xeon)."]}}